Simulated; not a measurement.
{"formula": "LiCa3Si2N5", "space_group": "C2/c", "property": "band gap", "method": {"name": "HSE06, without phonons or spin–orbit coupling, but for the values that name the coupling", "program": "dft", "known_error": "In our tests on 150 semiconductors to which it gave 1 to 4 eV, HSE06 missed the measured gap by 0.3 eV on average, and was up to about 1 eV too narrow in ionic ones."}, "notes": ["Coordinates of k are in the reciprocal axes of the conventional cell."], "structure": {"cell": {"a": 5.144, "b": 20.377, "c": 10.343, "beta": 91.19}, "sites": [["Li", "4e", 0, 0.1274, 0.25], ["Li", "4e", 0, 0.656, 0.25], ["Ca", "8f", 0.2456, 0.2851, 0.1455], ["Ca", "8f", 0.246, 0.0899, 0.6441], ["Ca", "8f", 0.2488, 0.4811, 0.632], ["Si", "8f", 0.1902, 0.1966, 0.452], ["Si", "8f", 0.2029, 0.3952, 0.9618], ["N", "8f", 0.1265, 0.3717, 0.5771], ["N", "8f", 0.1282, 0.1763, 0.088], ["N", "8f", 0.2281, 0.2259, 0.6163], ["N", "8f", 0.2335, 0.033, 0.1223], ["N", "8f", 0.2354, 0.4021, 0.13]], "relaxed_in": "r²SCAN", "starting_structure": "a calculated one from the Materials Project"}, "values": {"band_gap_eV": 3.66, "gap_type": "direct", "valence_top_at": "zone-boundary point k = (0, 1, 0)", "conduction_bottom_at": "zone-boundary point k = (0, 1, 0)", "least_direct_gap_eV": 3.66, "band_gap_with_spin_orbit_eV": 3.66}, "ground_state": {"method": "r²SCAN", "program": "dft", "energy_above_hull_meV_per_atom": 0, "band_gap_eV": 2.86, "magnetic_order": "none"}, "notes_on_the_results": {"notes": ["The conduction bands are as low at a point near k = (0, 0.47, 0), to within 0.01 eV.", "Spin–orbit coupling doesn't change the gap in r²SCAN on this structure, and so is taken not to change HSE06's."]}, "run_times": {"this_property": ["HSE06 single point with band energies (44 atoms, 20 k-points, bands at 5 k-points): 45 s on 32 vCPUs (AMD EPYC).", "r²SCAN+SOC single point with band energies (44 atoms, 20 k-points, with a search for the band edges over many further k-points): 58 s on 16 vCPUs (AMD EPYC).", "Together these used 39 vCPU-minutes.", "Of these, the runs added for a study of the band edges with spin–orbit coupling (methods run: r²SCAN+SOC) used 15 vCPU-minutes.", "A calculation may also rest on runs that weren't added for it."]}}